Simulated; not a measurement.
{"formula": "TiCu4Al", "space_group": "Cmmm", "property": "orbital make-up of the electronic states", "method": {"name": "r²SCAN, with Löwdin's projections of the states", "program": "our DFT code", "known_error": "In our tests on 61 crystals, our DFT code and VASP agreed within 0.05 eV on a centre and 1 point on a share nine times in ten, but another choice of orbitals often changes a share by 10 to 60% of itself, and typically moves a centre by 0.1 eV, or by 0.3 for an early metal's d and 0.7 for a metal's p."}, "notes": ["Our DFT code projects the states on free atoms' orbitals, made orthogonal by Löwdin's method, and our own script averages over energy, so counts and shares are approximate.", "A shell's centre is the mean energy of the middle 80% of its filled states, over all its element's atoms, and its marks are the means around their 10% and 90% points. Its count includes its share of the bonds, so a formally empty shell has one too.", "Energies are from the Fermi level, and states are counted down to −12 eV, or −17 for Ti 3d and Al 3p. A shell may have gaps between its marks, so its centre is a mean and needn't be a level. Weight in a distant band can pull a mark far out, and the centre too.", "Densities of states are of both spins, and are converged to about 5%, except beside narrow peaks and in dips. Those at the Fermi level are averaged over about 0.1 eV, so beside a steep edge they take in its tail.", "The rest of the states lies in shells that aren't named, such as most elements' outer s, or in no orbital, as between the atoms. Most metals' empty p shells aren't projected on, so their neighbours' counts and shares take in part of that weight."], "values": {"filled_shells": {"Ti 3d": {"electrons_per_atom": 3.1, "centre_eV": -2.44, "lower_mark_eV": -5.4, "upper_mark_eV": -0.5}, "Cu 3d": {"electrons_per_atom": 9.7, "centre_eV": -3.85, "lower_mark_eV": -5.0, "upper_mark_eV": -2.8}, "Al 3p": {"electrons_per_atom": 2.9, "centre_eV": -4.09, "lower_mark_eV": -7.0, "upper_mark_eV": -1.2}}, "states_at_the_fermi_level_per_eV_per_atom": 0.31, "mean_states_per_eV_per_atom_in_ranges_from_the_fermi_level": {"−1.5 to 0 eV": 0.35, "−0.3 to 0 eV": 0.22, "0 to 0.3 eV": 0.34, "0 to 1.5 eV": 0.73}, "shares_at_the_fermi_level_percent": {"Ti 3d": 58, "Cu 3d": 17, "Al 3p": 9, "the rest": 17}, "states_at_the_fermi_level_per_eV_per_atom_of_its_element": {"Ti 3d": 1.07, "Cu 3d": 0.077, "Al 3p": 0.16}}, "structure": {"cell": {"a": 4.314, "b": 8.172, "c": 4.307}, "sites": [["Ti", "2a", 0, 0, 0], ["Cu", "4i", 0, 0.3311, 0], ["Cu", "4j", 0, 0.1742, 0.5], ["Al", "2c", 0.5, 0, 0.5]], "relaxed_in": "r²SCAN", "starting_structure": "a calculated one from the Alexandria database"}, "ground_state": {"method": "r²SCAN", "program": "our DFT code", "energy_above_hull_meV_per_atom": 4, "magnetic_order": "none"}, "notes_on_the_results": {"notes": ["Within 1.5 eV of the Fermi level the density of states, per eV and atom and averaged over about 0.1 eV, is highest (1.32) at +1.05 eV. It stays above half of that from +0.58 to +1.43 eV. Within 1.5 eV of the Fermi level it is lowest (0.16) at −0.35 eV."]}, "run_times": {"this_property": ["Our DFT code, r²SCAN single point with density of states (6 atoms, 648 k-points, 4,335-point k-mesh for the density of states): 15 s on 16 vCPUs (AMD EPYC)."]}}